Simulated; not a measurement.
{"formula": "Ti4NbN5", "space_group": "C2/m", "property": "electric field gradients and quadrupole couplings", "method": {"name": "r²SCAN", "program": "dft", "known_error": "In our tests on 74 crystals, 83 quadrupole couplings of various elements lay typically 10% from the measured ones, and within 25% four times in five, though small ones can be far off."}, "notes": ["The gradients are for atoms at rest. Vzz is the tensor's principal value of largest size. A coupling is the size of eQVzz/h, for the isotope's tabulated quadrupole moment Q (Stone, IAEA, INDC(NDS)-0833, 2021). A site's number counts its element's sites in the structure's order."], "caution": "Some of these results are doubtful; see the notes after them.", "structure": {"cell": {"a": 10.027, "b": 3.013, "c": 7.416, "beta": 119.63}, "sites": [["Ti", "4i", 0.2017, 0, 0.7991], ["Ti", "4i", 0.3998, 0, 0.5993], ["Nb", "2a", 0, 0, 0], ["N", "2c", 0, 0, 0.5], ["N", "4i", 0.2037, 0, 0.3063], ["N", "4i", 0.3955, 0, 0.1059]], "relaxed_in": "r²SCAN", "starting_structure": "a calculated one from the Alexandria database"}, "values": {"sites": {"Ti1": {"Vzz_1e21_V_per_m2": 0.75, "asymmetry": 0.35, "isotope": "49Ti", "quadrupole_coupling_size_MHz": 4.47, "highest_NQR_line_MHz": 0.947}, "Ti2": {"Vzz_1e21_V_per_m2": -0.51, "asymmetry": 0.01, "isotope": "49Ti", "quadrupole_coupling_size_MHz": 3.04, "highest_NQR_line_MHz": 0.651}, "Nb": {"Vzz_1e21_V_per_m2": 1.27, "asymmetry": 0.97, "Vzz_axis": "along b", "isotope": "93Nb", "quadrupole_coupling_size_MHz": 9.83, "highest_NQR_line_MHz": 1.51}, "N1": {"Vzz_1e21_V_per_m2": 0.1, "asymmetry": 0.75, "isotope": "14N", "quadrupole_coupling_size_MHz": 0.052, "highest_NQR_line_MHz": 0.049}, "N2": {"Vzz_1e21_V_per_m2": -0.16, "asymmetry": 0.28, "isotope": "14N", "quadrupole_coupling_size_MHz": 0.079, "highest_NQR_line_MHz": 0.064}, "N3": {"Vzz_1e21_V_per_m2": 0.14, "asymmetry": 0.61, "isotope": "14N", "quadrupole_coupling_size_MHz": 0.068, "highest_NQR_line_MHz": 0.061}}}, "ground_state": {"method": "r²SCAN", "program": "dft", "energy_above_hull_meV_per_atom": 42, "magnetic_order": "none"}, "notes_on_the_results": {"notes": ["By Löwdin's projections, Nb's d orbitals hold 3.94 electrons, and dxy + dx²−y² − (dxz + dyz)/2 − dz² is −0.02, with z along the axis of Vzz. These counts move charge from anions to cations, so they compare only between sites with like neighbours, and to about 0.03 electron. A positive imbalance makes Vzz more positive, but uneven p orbitals, which aren't counted, often outweigh it.", "At Ti1, Ti2, N1, N2 and N3, a coarser mesh of k-points may change the gradient by up to a quarter, or by 0.04 × 10²¹ V/m² where it is small.", "Where the asymmetry is near 1, Vzz's sign and axis say little."]}, "run_times": {"this_property": ["r²SCAN single point with electric field gradients, 2 runs (10 atoms): 16 s (2,100 k-points) and 31 s (4,320 k-points) on 16 vCPUs (AMD EPYC).", "r²SCAN single point (10 atoms, 960 k-points): 15 s on 16 vCPUs (AMD EPYC).", "Together these used 17 vCPU-minutes."]}}